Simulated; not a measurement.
{"formula": "MnCo5Ga6", "space_group": "Immm", "property": "plasma frequency and Fermi velocity", "method": {"name": "r²SCAN", "program": "The DFT code and BoltzTraP2 26.3.1", "known_error": "In our tests on 28 metals, its plasma frequencies missed the measured ones by 13% in the median and were mostly too high, most of all in the magnets Fe and FeSn, at 1.7 and 2.6 times the measured."}, "notes": ["BoltzTraP2 interpolated the bands from 335 irreducible k-points. The sums over the Fermi surface are at 300 K, without spin–orbit coupling. The plasma frequency is Drude's, unscreened. All electrons are taken to have one mean free path λ, which isn't calculated. Correlations that make electrons heavier are left out.", "These are the figures of the magnetic order that is given, and can change much with that order.", "The remaining notes are on the crystal's structure and ground state.", "r²SCAN puts the magnetic metals Cr, Fe and Co too low in energy beside many of their compounds, so one that has been made can seem unstable, most of all where that element is among its competing phases.", "r²SCAN can give a metal moments that are too large, or that the real one lacks, and can choose the wrong order."], "values": {"plasma_frequency_eV": 2.82, "rms_fermi_velocity_1e5_m_per_s": 3.53, "resistivity_times_mean_free_path_1e-16_ohm_m2": 24.2, "lowest_plasma_frequency_eV": 1.5, "highest_plasma_frequency_eV": 3.99, "resistivity_times_mean_free_path_along_best_axis_1e-16_ohm_m2": 12.9, "resistivity_times_mean_free_path_along_worst_axis_1e-16_ohm_m2": 60.3}, "structure": {"cell": {"a": 4.052, "b": 5.873, "c": 12.152}, "sites": [["Mn", "2a", 0, 0, 0], ["Co", "2d", 0.5, 0, 0.5], ["Co", "4i", 0, 0, 0.3302], ["Co", "4j", 0.5, 0, 0.1579], ["Ga", "4h", 0, 0.2327, 0.5], ["Ga", "8l", 0, 0.2595, 0.1714]], "relaxed_in": "r²SCAN", "starting_structure": "a calculated one from the Alexandria database"}, "ground_state": {"method": "r²SCAN", "program": "dft", "energy_above_hull_meV_per_atom": 42, "magnetic_order": "antiferromagnetic"}, "notes_on_the_results": {"notes": ["The plasma frequency is 3.99 eV along a, 2.39 along b and 1.50 along c, with a root mean square of 2.82. On their own k-mesh, these sums have 0.29 states per eV and atom at the Fermi level.", "The resistivity times λ is 12.9 × 10⁻¹⁶ Ω m² along a, 33.5 along b and 60.3 along c, with a harmonic mean of 24.2."]}, "run_times": {"this_property": ["r²SCAN single point with band energies, 5 runs (24 atoms, 288 k-points, spin-polarised): from 77 s (bands at 56 k-points) to 2.9 min (bands at 335 k-points) on 16 vCPUs (AMD EPYC), summing to 11 min.", "BoltzTraP2, band interpolation and Boltzmann transport, 3 runs (24 atoms, 18 bands): from 5 s (56 irreducible k-points) to 5 s (335 irreducible k-points) on 4 vCPUs (Intel Xeon), summing to 15 s.", "Together these used 2.8 vCPU-hours."]}}